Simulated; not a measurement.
{"formula": "Y2PdPt", "space_group": "P2_1/m", "property": "optical response and colour of a metal", "method": {"name": "r²SCAN", "program": "dft", "known_error": "In our tests on 21 metals, its reflectance near 633 nm missed the measured one by 4 percentage points in the median, but by 19 to 28 in copper, TiN and AuAl₂, and in an earlier test by 38 in VN."}, "notes": ["The spectrum is that of independent particles, without local fields or spin–orbit coupling. The free electrons' damping isn't calculated, but taken as 0.1 eV. The transitions between bands are smeared by 0.1 eV, and their lifetimes, which would smooth peaks and dips, are left out.", "A reflectance is a flat surface's at normal incidence, and the colour is that of its mirror reflection in daylight. They and ε are means over polarisations. The film is free-standing and has that mean ε, and the sunlight is AM1.5G. The sphere is far smaller than the wavelength, and a value for a range is a mean over photon energy.", "The lowest plasmon is taken as the first energy at which ε₁ rises through zero with an ε₂ under 2, or under 5 if that zero is sharp. The strongest peak of energy loss can lie far higher. Over 8 eV ε₁ often grazes zero, so the plasmon can be many eV wide, and another zero could have counted. Its energy hasn't been tested against measurement."], "values": {"unscreened_plasma_energy_of_free_electrons_eV": 4.35, "least_unscreened_plasma_energy_over_polarisations_eV": 3.33, "polarisation_of_plasmon_and_onset": "in the direction in which the crystal conducts best", "lowest_plasmon_eV": 11.82, "interband_onset_eV": null, "reflectance_percent": {"450 nm": 46, "550 nm": 47, "633 nm": 47, "650 nm": 46}, "permittivity_at_633_nm": {"ε1": 1.1, "ε2": 14}, "interband_ε2": {"0.5 eV": 33, "0.75 eV": 34, "1 eV": 24, "1.25 eV": 21, "1.5 eV": 18, "2 eV": 14, "3 eV": 10, "5 eV": 7.5}, "colour_CIELAB": {"L*": 74, "a*": 0, "b*": 1, "C*": 1}, "sunlight_absorbed_by_an_opaque_piece_percent": 44, "daylight_through_a_10_nm_film_percent": 31, "width_of_hyperbolic_range_eV": 0.0, "absorption_of_a_small_sphere_in_water_um2_per_um3": {"400 to 700 nm": 20, "700 to 1350 nm": 7.7}, "mean_interband_ε2_from_800_to_2500_nm": 26}, "structure": {"cell": {"a": 5.577, "b": 4.504, "c": 7.511, "beta": 109.75}, "sites": [["Y", "2e", 0.2223, 0.25, 0.4338], ["Y", "2e", 0.2287, 0.25, 0.9284], ["Pd", "2e", 0.6771, 0.25, 0.7942], ["Pt", "2e", 0.6676, 0.25, 0.2924]], "relaxed_in": "r²SCAN", "starting_structure": "a calculated one from the Open Quantum Materials Database"}, "ground_state": {"method": "r²SCAN", "program": "dft", "energy_above_hull_meV_per_atom": 0, "magnetic_order": "none"}, "notes_on_the_results": {"notes": ["The free electrons' plasma energy is 4.35 eV (5.1 along b, 4.4 along c and 3.3 perpendicular to the bc plane). The plasmon is given for light polarised in the direction in which the crystal conducts best. That polarisation's ε₁ first rises through zero at 1.76 eV, but with an ε₂ of 11 that is too damped to count as a plasmon. The lowest zero that is sharp, or has little loss, is the plasmon at 11.82 eV.", "For light polarised in the direction in which the crystal conducts best, the ε₂ of the transitions between bands is already over 1 at 0.3 eV, the lowest energy that is looked at, so no onset is given. A clear window, in which it stays under 1 just above the plasmon, is looked for only where the plasmon lies under 5 eV.", "At 633 nm, depending on the polarisation, the reflectance runs from 46 to 48%, a contrast of 2 points.", "The absorption of a small sphere of it in water has no strong, clear peak between 0.5 and 5 eV, but rises to 63 μm² per μm³ by 5 eV. The sphere's plasmon needs ε₁ near −3.5 and a small ε₂.", "From 2.08 eV to 5.07 eV, ε₁ is negative for one polarisation and positive for another, and that is the widest of several such stretches. But to count as hyperbolic it has to be larger in size than ε₂ in both, and no such range is 0.05 eV wide. Within that stretch it comes nearest at 2.80 eV, where ε is −3.1 + 9.8i at 8° from c and 2.1 + 12i along b."]}, "run_times": {"this_property": ["r²SCAN single point with independent-particle optics (8 atoms, 324 k-points, 151 bands, k·p interpolation between the k-points): 3.0 min on 4 vCPUs (AMD EPYC)."]}}